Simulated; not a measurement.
{"title": "First ligand exchange, on amorphous SiO₂ with 4.1 OH per nm²: Si(nPr)(OMe)₃ binds at O–H and loses nPr as C₃H₈", "sort": "first ligand exchange", "process": "Steps of this sort occur in an inhibitor's adsorption for area-selective deposition. These molecules and this surface are one of many combinations that were calculated for comparison, and need not be a working process.", "equation": "O–H* + Si(nPr)(OMe)₃ → O–Si(OMe)₃* + C₃H₈", "notation": "A star marks what is bound to the surface. nPr is propyl and OMe is methoxo.", "surface": "amorphous SiO₂ with 4.1 OH per nm²", "molecules": ["Si(nPr)(OMe)₃, trimethoxy(propyl)silane", "C₃H₈, propane"], "series": [{"series": "on several surfaces: Si(nPr)(OMe)₃ binds at X–H and loses nPr as C₃H₈", "what_changes": "the surface", "here": "amorphous SiO₂ with 4.1 OH per nm²"}, {"series": "on amorphous SiO₂ with 4.1 OH per nm²: Si(OMe)₃L binds at O–H and loses L as HL", "what_changes": "the ligand L", "here": "nPr"}, {"series": "on amorphous SiO₂ with 4.1 OH per nm²: a precursor of Si binds at O–H and loses nPr as C₃H₈", "what_changes": "the rest of the precursor", "here": "Si(nPr)(OMe)₃"}, {"series": "on amorphous SiO₂ with 4.1 OH per nm²: Si(nPr)(OMe)₃ binds at O–H and loses L as HL", "what_changes": "which ligand L reacts", "here": "nPr"}], "method": {"slab": "The slab was cut from a glass that the learned potential PET-MAD-S 1.6 quenched from the melt, and that r²SCAN+rVV10 relaxed to zero stress. Its lower part is held, and the cut bonds there are capped with H or OH. That potential chose which silanols to condense, and annealed the top, and r²SCAN+rVV10 then chose among several forms. This is one patch of 1.5 nm² of one glass, whose sites differ from each other and from other patches'. It has strained small rings, and hollows about 5 Å deep. For this record DFT relaxed all but the 34 held atoms of the slab's 101 (Si₂₉H₁₂O₆₀), in a periodic cell of 12.05 by 12.04 Å at 91° (1.45 nm²) that is 27.5 Å high.", "dft": "Plane-wave PAW DFT in our DFT code, with a cutoff of 540 eV (around which the plane waves fade out), the Γ point alone, Gaussian smearing of 0.01 eV and a dipole correction. Each gas is one molecule in a box, at the same cutoff. Structures were converged on r²SCAN+rVV10's own forces, to 0.03 eV/Å unless a doubt says otherwise, by our optimiser, in which a learned potential only chooses the next point. Each energy is then a single point with a search for lower electronic states, magnetic ones included. The values in HSE06-D3(BJ), rev-vdW-DF2, RPBE and ωB97M-V are such single points on r²SCAN+rVV10's structures, and not those methods' own minima or saddles. RPBE has no dispersion term, so can put a state that dispersion binds, as it does a large adsorbed molecule, far too high.", "search": "Paths were searched with the potential PET-MAD (PET-MAD-S 1.6, learned from r²SCAN without spin), with D3(BJ) added. From 7 choices of reacting atoms it relaxed 224 poses with the bonds half made, tried to climb from 32 of them to saddles, and drove the bonds from 20 other starts, and found 48 paths, repeats included. The choices were of these sorts: at an OH bonded to one Si, with that group's own hydrogen; at an OH bonded to one Si, whose proton is passed on by an OH bonded to one Si. A second learned potential made 192 further searches for saddles and relaxed 200 poses of the adsorbed gas. 8 of the lowest paths were then tried in DFT. The record gives one that runs downhill from the gas if there is one, and otherwise the lowest, preferring those without side reactions. Each saddle has a negative curvature in DFT, and was followed down on both sides. A lower path, or another reaction altogether, may exist. Any barrier between the gas and the path's start wasn't searched for in DFT.", "clusters": "A value “on a cluster” is the slab's in ωB97M-V, plus the named method's less ωB97M-V's on C6H20O4Si2, which is cut from each structure around the reacting atoms, with H on its 3 cut bonds. A gas is its own cluster. Those runs are our DFT code's, all-electron and scalar-relativistic, with the functionals in x2c-TZVPPall with added diffuse functions, and with no counterpoise correction. CCSD(T) is on restricted Hartree–Fock orbitals, with a frozen core and frozen natural orbitals, in x2c-TZVPPall, and MP2 adds the step to x2c-QZVPPall with diffuse functions, without extrapolating. Whatever the cluster leaves out, such as most of a molecule's binding by dispersion, stays the hybrid's. As a test of the cut, the change from r²SCAN+rVV10 to ωB97M-V in the barrier differs by 0.04 eV between cluster and slab, or 2% of that value.", "zero_point_terms": "They are harmonic, from the vibrations of 13 atoms at and around the reacting bonds, with all the others held. Each is for r²SCAN+rVV10's own states, and needn't suit a method whose value is between others. None is given for a value whose free molecule isn't wholly among those atoms.", "warnings": "The optimiser's points go through the program's interface for dynamics, which can warn of a trajectory's energy whenever the search jumps to an unrelated structure. A real change of electronic state at a given structure shows against its single point, and is then listed as a doubt."}, "known_errors": ["This sort of step missed our check against measurements. Against 4 measured apparent activation energies, of silanes with silica's OH and of water with Al–CH₃, with zero-point terms added, r²SCAN+rVV10 was off by 0.27 eV on average (31% of their mean size), and too low in 2. On the same structures the error was 0.26 eV (30%) in HSE06-D3(BJ), 0.28 eV (33%) in rev-vdW-DF2, 0.48 eV (56%) in RPBE. Of 5 differences over 0.3 eV between those cases, r²SCAN+rVV10 had the right sign in 3, and was off by 0.45 eV (55%) on average. One reference was measured in supercritical CO₂, and one is our slope through two measured rates. No barrier of a metal precursor, or on a nitride, was checked. As a rough test of energies, one molecule's ligand exchanges in r²SCAN+rVV10 released this share of a whole cycle's measured heat, which includes the film's condensation: 72% for Al₂O₃.", "In 97 random steps of this kind, searched with one potential, a second search with twice the tries found a path more than 0.1 eV lower, or one with no barrier, in 16, where barriers averaged 0.9 eV. Three slower ones hadn't ended, and neither search can find a mechanism that wasn't among its routes.", "On our structures, mostly of non-metals, VASP's single points repeated 133 of r²SCAN+rVV10's barriers to 0.008 eV on average (1% of their mean size), and 159 reaction energies to 0.012 eV (1%). A finer k-mesh moved such values by under 0.01 eV on average (under 1%), and by 0.17 eV at most.", "Energies are electronic ones, extrapolated to no smearing, with no zero-point, thermal or entropy terms and no spin–orbit coupling. They hold for this slab and coverage, and the slab's size wasn't varied for this case."], "reacting_bonds": {"site_and_mechanism": "at an OH bonded to one Si, with that group's own hydrogen", "bonds_to_form": ["H101–C105", "Si102–O100"], "bonds_to_break": ["O100–H101", "Si102–C105"]}, "outcome": "One saddle was found on the path.", "values": [{"quantity": "barrier", "definition": "The energy of the saddle less that of the path's start.", "eV": {"r²SCAN+rVV10": 2.11, "CCSD(T) on a cluster": 2.4, "HSE06-D3(BJ)": 2.33, "rev-vdW-DF2": 2.16, "RPBE": 2.39, "ωB97M-V": 2.34}, "agreement": "The slab's 4 methods with dispersion span 0.23 eV, or 11% of r²SCAN+rVV10's value.", "zero_point_term_to_add_eV": {"r²SCAN+rVV10": -0.12}}, {"quantity": "saddle's energy from the gas", "definition": "The energy of the saddle less that of the reactants apart. It's negative where the saddle lies below the gas's level.", "eV": {"r²SCAN+rVV10": 0.7, "CCSD(T) on a cluster": 0.94, "HSE06-D3(BJ)": 0.79, "rev-vdW-DF2": 0.81, "RPBE": 2.44, "ωB97M-V": 0.88}, "agreement": "The slab's 4 methods with dispersion agree on the sign, and span 0.18 eV, or 26% of r²SCAN+rVV10's value. RPBE, without dispersion, has the same sign as r²SCAN+rVV10."}, {"quantity": "reverse barrier", "definition": "The energy of the saddle less that of the path's end.", "eV": {"r²SCAN+rVV10": 3.2, "CCSD(T) on a cluster": 3.5, "HSE06-D3(BJ)": 3.33, "rev-vdW-DF2": 3.13, "RPBE": 3.54, "ωB97M-V": 3.38}, "agreement": "The slab's 4 methods with dispersion span 0.25 eV, or 8% of r²SCAN+rVV10's value.", "zero_point_term_to_add_eV": {"r²SCAN+rVV10": -0.13}}, {"quantity": "largest rise", "definition": "Each method's own largest rise from one state to a later one, between the reactants and the products, among the states that it calculated. In r²SCAN+rVV10 it's from the path's start to the saddle.", "eV": {"r²SCAN+rVV10": 2.11, "CCSD(T) on a cluster": 2.4, "HSE06-D3(BJ)": 2.33, "rev-vdW-DF2": 2.16, "RPBE": 2.44, "ωB97M-V": 2.34}, "agreement": "The slab's 4 methods with dispersion span 0.23 eV, or 11% of r²SCAN+rVV10's value.", "zero_point_term_to_add_eV": {"r²SCAN+rVV10": -0.12}}, {"quantity": "adsorption energy", "definition": "The energy of the path's start less that of the reactants apart. It's negative where the gas binds, before it reacts. Only places near the reacting sites were searched.", "eV": {"r²SCAN+rVV10": -1.41, "CCSD(T) on a cluster": -1.46, "HSE06-D3(BJ)": -1.53, "rev-vdW-DF2": -1.35, "RPBE": 0.05, "ωB97M-V": -1.45}, "agreement": "The slab's 4 methods with dispersion agree on the sign, and span 0.18 eV, or 13% of r²SCAN+rVV10's value. RPBE, without dispersion, has the opposite sign to r²SCAN+rVV10."}, {"quantity": "reaction energy", "definition": "The energy of the products apart less that of the reactants apart. It's negative where the step releases energy. The surface after was relaxed from this path's end, and may not be in its lowest form.", "eV": {"r²SCAN+rVV10": -2.13, "CCSD(T) on a cluster": -2.16, "HSE06-D3(BJ)": -2.12, "rev-vdW-DF2": -1.96, "RPBE": -1.39, "ωB97M-V": -2.1}, "agreement": "The slab's 4 methods with dispersion agree on the sign, and span 0.17 eV, or 8% of r²SCAN+rVV10's value. RPBE, without dispersion, has the same sign as r²SCAN+rVV10."}, {"quantity": "reaction energy to the lowest product found", "definition": "The same equation's energy, to the lowest product of a separate search over sites and conformers, which a learned potential proposed and DFT relaxed. No path to that product was calculated. This case's series take this value. Its route or site, before it relaxed: at an OH bonded to one Si, with that group's own hydrogen. In it O92 is bonded to Si71 and Si102; Si102 is bonded to O124, O114, O92 and O119. It's the lower of the two in r²SCAN+rVV10, but in RPBE the product of the plain reaction energy lies lower.", "eV": {"r²SCAN+rVV10": -2.18, "HSE06-D3(BJ)": -2.19, "rev-vdW-DF2": -2.03, "RPBE": -1.33, "ωB97M-V": -2.17}, "agreement": "The slab's 4 methods with dispersion agree on the sign, and span 0.16 eV, or 7% of r²SCAN+rVV10's value. RPBE, without dispersion, has the same sign as r²SCAN+rVV10."}, {"quantity": "reaction energy before anything leaves", "definition": "The energy of the path's end less that of the reactants apart.", "eV": {"r²SCAN+rVV10": -2.49, "CCSD(T) on a cluster": -2.56, "HSE06-D3(BJ)": -2.53, "rev-vdW-DF2": -2.32, "RPBE": -1.11, "ωB97M-V": -2.5}, "agreement": "The slab's 4 methods with dispersion agree on the sign, and span 0.21 eV, or 8% of r²SCAN+rVV10's value. RPBE, without dispersion, has the same sign as r²SCAN+rVV10."}, {"quantity": "desorption energy of what leaves", "definition": "The energy of the products apart less that of the path's end. It includes the surface's relaxation afterwards, and no barrier to it was searched for.", "eV": {"r²SCAN+rVV10": 0.37, "CCSD(T) on a cluster": 0.4, "HSE06-D3(BJ)": 0.41, "rev-vdW-DF2": 0.36, "RPBE": -0.29, "ωB97M-V": 0.4}, "agreement": "The slab's 4 methods with dispersion agree on the sign, and span 0.05 eV, or 14% of r²SCAN+rVV10's value. RPBE, without dispersion, has the opposite sign to r²SCAN+rVV10."}], "rate_constants": {"about": "log₁₀ of rates in s⁻¹ over one saddle at one site, by harmonic transition-state theory. Each takes its method's energies, and r²SCAN+rVV10's quantum vibrations of the atoms that the zero-point terms cover, with those under 50 cm⁻¹ raised to that. The spread is that of the methods with dispersion. It isn't the whole error, since tunnelling, other paths, anharmonic motion and the other atoms' entropy are left out. None is given where a barrier is too low for the theory, or from a molecule that the method binds by under 3kT. They haven't been checked against measurements, and aren't rates of growth or etching.", "tables": [{"of": "From the path's start over the saddle. The molecule can desorb instead, so this doesn't rank gases by how readily they react.", "rates": [{"celsius": 100, "log10_per_second": {"r²SCAN+rVV10": -14.4, "CCSD(T) on a cluster": -18.2, "HSE06-D3(BJ)": -17.3, "rev-vdW-DF2": -15.0, "RPBE": null, "ωB97M-V": -17.4}, "spread_in_decades": 3.8}, {"celsius": 200, "log10_per_second": {"r²SCAN+rVV10": -8.6, "CCSD(T) on a cluster": -11.7, "HSE06-D3(BJ)": -10.9, "rev-vdW-DF2": -9.2, "RPBE": null, "ωB97M-V": -11.0}, "spread_in_decades": 3.1}, {"celsius": 300, "log10_per_second": {"r²SCAN+rVV10": -4.9, "CCSD(T) on a cluster": -7.4, "HSE06-D3(BJ)": -6.8, "rev-vdW-DF2": -5.3, "RPBE": null, "ωB97M-V": -6.9}, "spread_in_decades": 2.5}, {"celsius": 400, "log10_per_second": {"r²SCAN+rVV10": -2.3, "CCSD(T) on a cluster": -4.4, "HSE06-D3(BJ)": -3.9, "rev-vdW-DF2": -2.6, "RPBE": null, "ωB97M-V": -4.0}, "spread_in_decades": 2.1}]}, {"of": "Backwards from the path's end over the saddle. The molecule can desorb instead, so this doesn't rank gases by how readily they react.", "rates": [{"celsius": 100, "log10_per_second": {"r²SCAN+rVV10": -29.3, "CCSD(T) on a cluster": -33.3, "HSE06-D3(BJ)": -31.0, "rev-vdW-DF2": -28.3, "RPBE": null, "ωB97M-V": -31.8}, "spread_in_decades": 5.0}, {"celsius": 200, "log10_per_second": {"r²SCAN+rVV10": -20.5, "CCSD(T) on a cluster": -23.7, "HSE06-D3(BJ)": -21.9, "rev-vdW-DF2": -19.8, "RPBE": null, "ωB97M-V": -22.5}, "spread_in_decades": 3.9}, {"celsius": 300, "log10_per_second": {"r²SCAN+rVV10": -14.8, "CCSD(T) on a cluster": -17.5, "HSE06-D3(BJ)": -16.0, "rev-vdW-DF2": -14.2, "RPBE": null, "ωB97M-V": -16.5}, "spread_in_decades": 3.3}, {"celsius": 400, "log10_per_second": {"r²SCAN+rVV10": -10.8, "CCSD(T) on a cluster": -13.1, "HSE06-D3(BJ)": -11.8, "rev-vdW-DF2": -10.3, "RPBE": null, "ωB97M-V": -12.2}, "spread_in_decades": 2.8}]}]}, "states": {"about": "All of these are r²SCAN+rVV10's, unless a key names another method. An atom's number is its place in the cell, and a bonded neighbour is any atom within about 1.3 times the sum of the covalent radii, which at a saddle can be a mere contact. Energies count from the surface before the step, with any arriving gas far away. An imaginary wavenumber is from DFT's curvature along a direction that the optimiser's model gave, so its size is a lower limit. Stiff vibrations are the harmonic ones above 1300 cm⁻¹, of the atoms around the reacting bonds alone. A slab's gap and edges are those of the whole thin slab at its k-points, surface states and underside included, so they aren't the material's own. Where a molecule has no bound empty level, its LUMO is a state of its box. The dipole is the whole cell's, and is positive where its positive end is on top.", "in_order": [{"state": "the surface before the step", "is": "a minimum", "lengths_Å": {"O100–H101": 0.96}, "stiff_vibrations_per_cm": [3867], "bonded_neighbours_Å": {"O100": "H101 0.96, Si79 1.63", "H101": "O100 0.96"}, "bader_charges_e": {"O100": -1.44, "H101": 0.62}, "gap_eV": {"r²SCAN+rVV10": 6.22, "HSE06-D3(BJ)": 7.34}, "band_edges_from_the_vacuum_eV": {"r²SCAN+rVV10": {"highest_filled": -8.15, "lowest_empty": -1.93}, "HSE06-D3(BJ)": {"highest_filled": -9.09, "lowest_empty": -1.75}}, "dipole_e_Å": -0.49}, {"state": "the arriving gas", "is": "a molecule of SiC₆H₁₆O₃", "lengths_Å": {"Si102–C105": 1.85}, "stiff_vibrations_per_cm": [1312, 1347, 1441, 1490, 3005, 3011, 3030, 3054], "bonded_neighbours_Å": {"Si102": "O124 1.63, O119 1.63, O114 1.64, C105 1.85", "C105": "H112 1.10, H111 1.10, C104 1.53, Si102 1.85"}, "bader_charges_e": {"Si102": 3.23, "C105": -0.73}, "homo_lumo_gap_eV": {"r²SCAN+rVV10": 6.5, "HSE06-D3(BJ)": 6.95}}, {"state": "the path's start", "is": "a minimum", "energy_eV": -1.41, "lengths_Å": {"H101–C105": 3.73, "Si102–O100": 4.16, "O100–H101": 0.98, "Si102–C105": 1.84}, "bonded_neighbours_Å": {"O100": "H101 0.98, Si79 1.62", "H101": "O100 0.98", "Si102": "O119 1.62, O124 1.65, O114 1.65, C105 1.84", "C105": "H111 1.09, H112 1.10, C104 1.54, Si102 1.84"}, "bader_charges_e": {"O100": -1.5, "H101": 0.67, "Si102": 3.22, "C105": -0.78, "sum over the atoms from the gas": 0.08}, "gap_eV": {"r²SCAN+rVV10": 5.51, "HSE06-D3(BJ)": 6.49}, "dipole_e_Å": -0.24}, {"state": "the saddle", "is": "a saddle", "energy_eV": 0.7, "lengths_Å": {"H101–C105": 1.33, "Si102–O100": 1.95, "O100–H101": 1.25, "Si102–C105": 2.11}, "angles_deg": {"O100–H101–C105": 158, "Si102–C105–H101": 58, "H101–O100–Si102": 64, "C105–Si102–O100": 77}, "imaginary_wavenumber_per_cm": 1042, "bonded_neighbours_Å": {"O100": "H101 1.25, Si79 1.61, Si102 1.95", "H101": "O100 1.25, C105 1.33, Si102 1.80", "Si102": "O119 1.62, O124 1.66, O114 1.68, O100 1.95, H101 1.80, C105 2.11", "C105": "H112 1.09, H111 1.10, H101 1.33, C104 1.53, Si102 2.11"}, "bader_charges_e": {"O100": -1.57, "H101": 0.46, "Si102": 3.25, "C105": -0.69}, "gap_eV": {"r²SCAN+rVV10": 5.47, "HSE06-D3(BJ)": 6.43}, "dipole_e_Å": -0.19}, {"state": "the path's end", "is": "a minimum", "energy_eV": -2.49, "lengths_Å": {"H101–C105": 1.09, "Si102–O100": 1.61, "O100–H101": 4.35, "Si102–C105": 4.83}, "bonded_neighbours_Å": {"O100": "Si102 1.61, Si79 1.61", "H101": "C105 1.09", "Si102": "O100 1.61, O119 1.61, O114 1.62, O124 1.64", "C105": "H112 1.09, H111 1.09, H101 1.09, C104 1.52"}, "bader_charges_e": {"O100": -1.68, "H101": -0.03, "Si102": 3.34, "C105": 0.04}, "gap_eV": {"r²SCAN+rVV10": 6.15, "HSE06-D3(BJ)": 7.12}, "dipole_e_Å": 0.16}, {"state": "the surface after the step", "is": "a minimum", "lengths_Å": {"Si102–O100": 1.61}, "bonded_neighbours_Å": {"O100": "Si79 1.61, Si102 1.61", "Si102": "O100 1.61, O119 1.61, O114 1.62, O124 1.63"}, "bader_charges_e": {"O100": -1.69, "Si102": 3.34}, "gap_eV": {"r²SCAN+rVV10": 6.13, "HSE06-D3(BJ)": 7.22}, "band_edges_from_the_vacuum_eV": {"r²SCAN+rVV10": {"highest_filled": -7.53, "lowest_empty": -1.41}, "HSE06-D3(BJ)": {"highest_filled": -8.41, "lowest_empty": -1.19}}, "dipole_e_Å": -0.09}, {"state": "the leaving gas", "is": "a molecule of C₃H₈", "lengths_Å": {"H101–C105": 1.09}, "bonded_neighbours_Å": {"H101": "C105 1.09", "C105": "H101 1.09, H111 1.09, H112 1.09, C104 1.52"}, "bader_charges_e": {"H101": -0.02, "C105": 0.05}, "homo_lumo_gap_eV": {"r²SCAN+rVV10": 7.92, "HSE06-D3(BJ)": 8.31}}]}, "structures": {"about": "Positions in Å of the reacting groups and the atoms that hold them, with the vacuum along +z. The slab is periodic in its plane, so two bonded atoms may be printed a cell apart. The minima and saddles are r²SCAN+rVV10's.", "the path's start": "Si79 11.22 6.56 14.84; O100 11.15 5.27 15.80; H101 11.92 4.72 16.07; Si102 14.25 2.69 16.79; C103 16.69 5.20 14.44; C104 15.71 4.78 15.52; C105 15.31 3.30 15.42; H106 16.92 6.26 14.50; H107 17.63 4.64 14.54; H108 16.30 4.98 13.44; H109 16.14 4.99 16.50; H110 14.80 5.40 15.46; H111 14.81 3.12 14.46; H112 16.21 2.68 15.40; C113 14.23 -0.01 16.97; O114 13.61 1.20 16.51; H115 15.23 -0.12 16.54; H116 13.61 -0.84 16.65; H117 14.31 0.00 18.06; C118 16.39 2.91 18.51; O119 15.04 2.58 18.21; H120 17.03 2.86 17.63; H121 16.44 3.92 18.93; H122 16.76 2.20 19.25; C123 12.04 3.42 18.08; O124 12.93 3.67 16.97; H125 11.30 2.67 17.80; H126 12.61 3.08 18.95; H127 11.54 4.36 18.32", "the saddle": "Si79 11.25 6.56 14.86; O100 11.51 5.26 15.78; H101 12.24 4.31 15.45; Si102 11.73 3.86 17.11; C103 15.57 2.94 15.29; C104 14.49 3.74 16.00; C105 13.08 3.28 15.60; H106 16.57 3.25 15.62; H107 15.48 1.87 15.51; H108 15.51 3.06 14.21; H109 14.62 3.67 17.08; H110 14.59 4.81 15.75; H111 12.98 3.42 14.51; H112 12.93 2.21 15.69; C113 13.01 1.77 18.38; O114 11.84 2.34 17.83; H115 13.69 1.42 17.59; H116 12.71 0.90 18.97; H117 13.53 2.48 19.02; C118 12.73 6.15 18.24; O119 12.50 4.75 18.22; H120 13.44 6.45 17.46; H121 11.80 6.71 18.10; H122 13.15 6.40 19.22; C123 9.32 3.25 18.20; O124 10.06 3.87 17.13; H125 9.18 2.19 18.00; H126 9.84 3.38 19.15; H127 8.35 3.73 18.23", "the path's end": "Si79 11.26 6.55 14.85; O100 11.48 5.26 15.78; H101 14.71 2.40 15.21; Si102 11.47 4.52 17.21; C103 16.42 5.44 15.31; C104 15.29 4.46 15.64; C105 15.57 3.06 15.11; H106 16.22 6.44 15.67; H107 17.36 5.11 15.76; H108 16.57 5.50 14.23; H109 15.15 4.43 16.72; H110 14.35 4.84 15.22; H111 15.83 3.10 14.05; H112 16.41 2.61 15.63; C113 13.12 2.45 17.91; O114 12.09 3.03 17.09; H115 13.81 1.91 17.26; H116 12.67 1.76 18.62; H117 13.66 3.23 18.45; C118 12.10 6.66 18.71; O119 12.31 5.29 18.36; H120 12.57 7.31 17.98; H121 11.03 6.89 18.76; H122 12.54 6.82 19.69; C123 9.35 3.62 18.61; O124 9.88 4.44 17.56; H125 9.47 2.56 18.36; H126 9.86 3.84 19.56; H127 8.29 3.84 18.71"}, "run_times": ["search for the step's paths with the learned potential PET-MAD and D3(BJ) (127 atoms): 8,140 s on 16 vCPUs (AMD EPYC).", "first guesses at the step's saddles with the learned potential PET-MAD and D3(BJ) (127 atoms): 974 s on 16 vCPUs (AMD EPYC).", "searches for saddles and their ends with a learned potential, and not DFT, 3 runs (127 atoms): 56 to 325 s each on one shared H100.", "turning groups about their bonds, with no energies: 3 s on 4 vCPUs (Intel Xeon).", "relaxations with a learned potential, and not DFT, 2 runs (116 to 127 atoms): 59 to 67 s each on one shared H100.", "checks of the proposed structures with the learned potential PET-MAD and D3(BJ), 2 runs (127 atoms): 108 to 258 s each on 8 vCPUs (AMD EPYC, Intel Xeon).", "r²SCAN+rVV10 relaxation in our DFT code, with the learned potential PET-MAD choosing the steps, 10 runs (101 to 127 atoms): 30 to 92 s each on 16 vCPUs (AMD EPYC).", "r²SCAN+rVV10 single point in our DFT code, with a search for lower electronic states, 13 runs (101 to 127 atoms): 40 to 69 s each on 16 vCPUs (AMD EPYC).", "r²SCAN+rVV10 relaxation of a molecule in our DFT code, with the learned potential PET-MAD choosing the steps, 3 runs (11 to 26 atoms): 24 to 72 s each on 8 vCPUs (AMD EPYC).", "r²SCAN+rVV10 single point of a molecule in our DFT code, with a search for lower electronic states, 3 runs (11 to 26 atoms): 31 to 53 s each on 8 vCPUs (AMD EPYC).", "r²SCAN+rVV10 search for saddles and their ends in our DFT code, with the learned potential PET-MAD choosing the steps (127 atoms): 1,111 s on 16 vCPUs (AMD EPYC).", "search for the lowest product with the learned potential PET-MAD and D3(BJ) (127 atoms): 563 s on 16 vCPUs (AMD EPYC).", "rev-vdW-DF2 single point in our DFT code, with a search for lower electronic states, 2 runs (101 to 116 atoms): 30 to 49 s each on 16 vCPUs (AMD EPYC).", "RPBE single point in our DFT code, with a search for lower electronic states, 2 runs (101 to 116 atoms): 18 to 36 s each on 16 vCPUs (AMD EPYC).", "HSE06-D3(BJ) single point in our DFT code, with a search for lower electronic states, 2 runs (101 to 116 atoms): 13 to 15 s each on one H200.", "ωB97M-V single point in our DFT code, with a search for lower electronic states, 2 runs (101 to 116 atoms): 22 to 30 s each on one H200.", "rev-vdW-DF2 single point of a molecule in our DFT code, with a search for lower electronic states, 2 runs (11 to 26 atoms): 18 to 43 s each on 8 vCPUs (AMD EPYC).", "RPBE single point of a molecule in our DFT code, with a search for lower electronic states, 2 runs (11 to 26 atoms): 12 to 32 s each on 8 vCPUs (AMD EPYC).", "HSE06-D3(BJ) single point of a molecule in our DFT code, with a search for lower electronic states (26 atoms): 15 s on one H200.", "ωB97M-V single point of a molecule in our DFT code, with a search for lower electronic states (26 atoms): 16 s on one H200.", "HSE06-D3(BJ) single point of a molecule in our DFT code, with a search for lower electronic states (11 atoms): 25 s on 8 vCPUs (AMD EPYC).", "ωB97M-V single point of a molecule in our DFT code, with a search for lower electronic states (11 atoms): 52 s on 8 vCPUs (AMD EPYC).", "rev-vdW-DF2 single points on 4 structures in our DFT code, with a search for lower electronic states (127 atoms): 128 s on 16 vCPUs (AMD EPYC).", "RPBE single points on 4 structures in our DFT code, with a search for lower electronic states (127 atoms): 229 s on 16 vCPUs (Intel Xeon).", "HSE06-D3(BJ) single points on 4 structures in our DFT code, with a search for lower electronic states (127 atoms): 45 s on one H200.", "ωB97M-V single points on 4 structures in our DFT code, with a search for lower electronic states (127 atoms): 86 s on one H200.", "r²SCAN+rVV10 force constants by finite differences in our DFT code, 5 runs (101 to 127 atoms): 128 to 751 s each on 16 vCPUs (AMD EPYC).", "r²SCAN+rVV10 force constants by finite differences in our DFT code, 2 runs (11 to 26 atoms): 139 to 576 s each on 8 vCPUs (AMD EPYC).", "single points of a molecule or a capped cluster in HSE06-D3(BJ), ωB97M-V, r²SCAN+rVV10, in a triple-zeta basis, in our DFT code, 7 runs (6 to 32 atoms): 5 to 55 s each on 8 vCPUs (AMD EPYC, Intel Xeon).", "CCSD(T) of a molecule or a capped cluster in a triple-zeta basis, with MP2 in a quadruple-zeta one, in our DFT code, 2 runs (6 to 11 atoms): 9 to 29 s each on 8 vCPUs (AMD EPYC, Intel Xeon).", "CCSD(T) of a molecule or a capped cluster in a triple-zeta basis, with MP2 in a quadruple-zeta one, in our DFT code, 4 runs (26 to 32 atoms): 92 to 815 s each on 32 vCPUs (AMD EPYC, Intel Xeon).", "CCSD(T) of a molecule or a capped cluster in a triple-zeta basis, with MP2 in a quadruple-zeta one, in our DFT code (21 atoms): 134 s on 16 vCPUs (AMD EPYC)."]}